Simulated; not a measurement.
{"material": "amorphous SiO₂/largely crystalline HfO₂ with an oxide layer of 75% Cs and 25% Ga", "family": "dipole layers between amorphous silica and largely crystalline hafnia", "design": {"dopant": "Ga", "codopant": "Cs", "share": 75}, "added_cations_1e14_per_cm2": {"Cs": 5.44, "Ga": 1.81}, "method": "Learned potentials made this structure. NEP89 quenched the two films, and PET-MAD relaxed them, and then, with every mass set to 25 u, melted the middle of the stack at 5000 K, held it at 3200 K for 4.5 ps, cooled it to 1400 K in 9 ps and then to 100 K, and relaxed it. r²SCAN at 500 eV (PAW, Γ point, dipole correction) then relaxed it for up to 12 steps, towards 0.12 eV/Å. Atoms tagged 0 stayed where the potentials put them, and those tagged 2 moved as one body. The undoped stacks' and crystalline oxides' values were calculated beforehand in the DFT code, with the same PAW files. A threshold shift is the vacuum step of a blank, which is the same stack with a layer of HfO₂, less this stack's.", "check_against_measurements": "This method missed its check: for six elements, differences between mean shifts were 0.32 V off, where 0.25 was allowed and predicting no change gives 0.44. That supports a large change's direction, and not its size. The other quantities are unchecked. No measured shift was compared for Cs. No measured shift was compared for Ga.", "limits": "There is no silicon channel, gate metal or fixed charge, and the layer was put at the interface by hand. The potentials have no explicit long-range electrostatics. PET-MAD's energies favour large dipoles more than r²SCAN's do, so it probably exaggerates differences between layers. The slab's free faces can set its gap. The melt's height is fixed by an assumed volume for each oxide, which the added thickness mostly repeats.", "note": "This is one small glass. Its step scatters from glass to glass by 0.6 to 1.2 V, depending on the layer, so only the mean of many is a prediction. A state's shares are as the DFT code divides it among the atoms, and another division would give other shares.", "zero_of_the_shifts": "The blank only adds HfO₂ to HfO₂, which should shift nothing, yet its vacuum step lies 0.26 ± 0.05 V from that of the stack with no layer, for an unknown cause. So the zero of these shifts is unsure by about that much, and those from the blank were mostly more negative than the measured ones.", "threshold_shift_of_all_cells_V": {"mean": -1.679, "standard_error": 0.126, "cells": 123, "mean_from_the_stack_with_no_layer": -1.419}, "r2SCAN": {"vacuum_step_hafnia_less_silica_eV": 0.997, "slab_gap_eV": 3.028, "highest_filled_state_shares": {"O": 0.94, "Si": 0.0, "Hf": 0.04, "Ga": 0.01, "Cs": 0.01}, "lowest_empty_state_shares": {"O": 0.63, "Si": 0.21, "Hf": 0.0, "Ga": 0.01, "Cs": 0.15}, "threshold_shift_V": -2.674, "largest_force_left_eV_per_angstrom": 0.341, "dopants": {"Cs": {"effective_coordination_number": 4.53, "oxygen_bond_angstrom": 3.032, "share_of_its_oxygens_on_Si": 0.48, "share_of_its_oxygens_on_Hf": 0.52}, "Ga": {"effective_coordination_number": 3.93, "oxygen_bond_angstrom": 1.867, "share_of_its_oxygens_on_Si": 0.0, "share_of_its_oxygens_on_Hf": 1.0}}, "Si_O_Si_bridges": 48, "oxygens_on_one_Si": 1, "O_O_bonds": 0}, "structure_from_the_learned_potentials": {"cell_angstrom": [10.5, 10.5, 30.0], "elements": "O O O O Si O O Si Si Si O O Si O O O O Si Si O O O O O Si Si O Si O O O O O Si Si Si O Si Si Si Si O O O O O O Si O O O O O O O O O O Si Si Si O O Si O O Si O O O Si O O O Hf O O Hf O O O Hf O O Hf O Hf Hf O O O O Hf Hf Hf O O O Hf Hf O O O O O O O Hf Hf Hf Hf O O Hf Hf O O O O Hf O O Hf Hf O Hf O Hf O O O Hf O O O O O O Hf O O O O O Ga O Cs Cs Ga Cs O O Cs Cs O Cs O O", "tags": "01001011111001110110111010011010100000000111001001101010000100000110111021211212122221222112111221122222221111111222111112112112121212122222121111111111111111", "positions_angstrom": [[6.782, 2.084, 7.432], [9.573, 8.582, 10.585], [2.41, 1.189, 8.23], [6.141, 0.869, 5.193], [1.39, 6.531, 11.964], [6.708, 7.78, 6.461], [5.914, 10.025, 11.865], [0.036, 1.031, 11.392], [10.5, 5.454, 9.69], [5.9, 8.395, 11.437], [2.491, 3.256, 11.988], [4.824, 8.987, 5.314], [7.979, 6.825, 6.879], [4.945, 2.112, 11.908], [4.8, 5.95, 9.935], [1.124, 6.423, 10.354], [10.348, 5.186, 8.114], [2.477, 0.347, 9.608], [8.522, 7.606, 9.826], [9.706, 1.882, 7.835], [1.451, 1.016, 10.649], [4.411, 8.111, 10.906], [9.057, 6.078, 10.216], [5.014, 4.557, 7.63], [5.23, 0.758, 11.027], [10.426, 5.354, 6.499], [1.465, 5.712, 6.047], [0.93, 3.696, 11.833], [2.117, 9.322, 9.265], [2.702, 5.34, 8.325], [0.306, 3.987, 10.346], [10.083, 3.88, 5.942], [9.185, 4.863, 17.529], [9.359, 0.531, 8.669], [7.016, 2.098, 5.82], [4.957, 0.007, 5.921], [5.346, 5.989, 5.371], [6.513, 0.741, 8.289], [1.21, 9.049, 7.953], [5.143, 7.518, 5.981], [9.977, 2.309, 6.288], [7.062, 8.057, 10.343], [10.366, 10.303, 12.408], [0.785, 5.116, 12.628], [9.336, 6.486, 6.004], [7.905, 10.429, 8.308], [3.87, 0.326, 10.358], [2.366, 6.455, 7.198], [0.948, 1.643, 5.954], [8.54, 8.521, 13.122], [6.215, 1.171, 9.811], [7.331, 5.355, 7.068], [0.619, 7.792, 12.598], [8.602, 1.874, 5.48], [3.985, 3.525, 9.848], [1.222, 7.476, 7.743], [6.362, 3.542, 5.419], [3.753, 7.246, 6.844], [2.174, 0.802, 6.634], [4.479, 6.467, 11.526], [5.979, 4.816, 6.349], [10.334, 9.829, 8.228], [5.356, 10.391, 7.518], [4.13, 4.898, 8.946], [1.809, 9.721, 6.605], [2.967, 6.543, 12.243], [4.033, 3.452, 11.487], [3.577, 0.885, 5.813], [9.385, 1.008, 10.236], [4.703, 4.772, 12.102], [9.8, 8.737, 12.231], [8.545, 7.534, 8.199], [7.606, 5.55, 22.981], [7.734, 6.131, 19.455], [2.354, 6.67, 23.278], [3.862, 6.95, 19.116], [4.236, 4.544, 20.046], [9.356, 1.418, 23.279], [8.564, 9.452, 20.026], [7.604, 8.077, 22.789], [5.807, 10.066, 16.524], [4.104, 4.086, 24.378], [4.096, 2.829, 22.794], [5.855, 8.042, 24.74], [2.354, 1.421, 23.279], [7.389, 2.23, 16.432], [5.857, 6.668, 23.272], [4.104, 9.335, 24.376], [2.357, 5.236, 24.807], [7.209, 1.415, 18.834], [0.871, 9.333, 19.016], [0.602, 8.076, 22.791], [7.551, 7.872, 20.63], [5.732, 1.405, 17.277], [4.206, 2.674, 20.652], [5.858, 5.234, 24.801], [0.603, 2.827, 22.796], [6.086, 9.54, 21.061], [7.483, 0.532, 20.607], [5.856, 1.418, 23.277], [9.356, 2.791, 24.749], [2.352, 8.043, 24.747], [5.855, 10.482, 24.804], [2.356, 10.484, 24.805], [4.104, 0.304, 22.985], [7.604, 2.826, 22.793], [6.243, 8.096, 19.043], [9.687, 5.47, 19.397], [7.975, 3.354, 18.014], [0.266, 2.57, 20.582], [4.39, 8.457, 20.555], [4.04, 9.555, 18.71], [2.554, 4.242, 17.755], [0.605, 9.332, 24.376], [7.606, 9.331, 24.374], [9.356, 10.481, 24.806], [9.063, 3.53, 19.78], [6.249, 4.193, 18.126], [5.736, 6.819, 21.126], [2.259, 0.194, 19.121], [9.527, 6.97, 21.05], [7.606, 0.302, 22.987], [2.466, 5.487, 19.366], [5.708, 5.991, 18.928], [9.354, 8.04, 24.744], [0.897, 8.096, 20.583], [2.298, 6.75, 21.153], [7.607, 4.085, 24.374], [5.834, 1.704, 21.187], [9.354, 5.234, 24.803], [4.196, 1.852, 18.792], [0.606, 4.083, 24.38], [2.401, 1.758, 20.997], [5.854, 2.794, 24.745], [2.578, 9.383, 20.849], [0.606, 0.3, 22.986], [0.607, 5.548, 22.987], [2.354, 2.793, 24.751], [9.357, 6.667, 23.274], [4.096, 8.078, 22.791], [0.698, 1.565, 19.034], [4.104, 5.552, 22.986], [9.274, 1.326, 21.226], [0.786, 6.697, 18.983], [3.004, 2.527, 17.356], [5.45, 6.877, 16.998], [7.708, 0.804, 13.987], [9.458, 10.199, 17.336], [5.241, 8.64, 17.583], [7.366, 3.843, 10.006], [2.282, 0.851, 17.141], [0.022, 2.408, 12.301], [3.131, 0.062, 14.594], [3.886, 5.2, 15.225], [4.412, 2.357, 16.116], [7.84, 6.542, 15.232], [0.909, 4.443, 20.222], [5.815, 7.063, 12.448]]}, "structure_after_r2SCAN": {"cell_angstrom": [10.5, 10.5, 30.0], "elements": "O O O O Si O O Si Si Si O O Si O O O O Si Si O O O O O Si Si O Si O O O O O Si Si Si O Si Si Si Si O O O O O O Si O O O O O O O O O O Si Si Si O O Si O O Si O O O Si O O O Hf O O Hf O O O Hf O O Hf O Hf Hf O O O O Hf Hf Hf O O O Hf Hf O O O O O O O Hf Hf Hf Hf O O Hf Hf O O O O Hf O O Hf Hf O Hf O Hf O O O Hf O O O O O O Hf O O O O O Ga O Cs Cs Ga Cs O O Cs Cs O Cs O O", "tags": "01001011111001110110111010011010100000000111001001101010000100000110111021211212122221222112111221122222221111111222111112112112121212122222121111111111111111", "positions_angstrom": [[6.782, 2.084, 7.432], [9.548, 8.412, 10.564], [2.41, 1.189, 8.23], [6.141, 0.869, 5.193], [1.31, 6.397, 11.954], [6.708, 7.78, 6.461], [5.949, 10.003, 11.805], [0.035, 0.906, 11.406], [10.347, 5.301, 9.706], [5.887, 8.359, 11.428], [2.493, 3.192, 11.923], [4.824, 8.987, 5.314], [7.979, 6.825, 6.879], [4.967, 2.109, 11.895], [4.712, 5.998, 9.922], [0.969, 6.283, 10.363], [10.348, 5.186, 8.114], [2.509, 0.327, 9.607], [8.452, 7.476, 9.821], [9.706, 1.882, 7.835], [1.47, 0.904, 10.688], [4.359, 8.118, 10.982], [8.879, 5.9, 10.193], [5.014, 4.557, 7.63], [5.28, 0.77, 10.996], [10.426, 5.354, 6.499], [1.465, 5.712, 6.047], [0.921, 3.57, 11.807], [2.158, 9.307, 9.234], [2.702, 5.34, 8.325], [0.212, 3.842, 10.352], [10.083, 3.88, 5.942], [9.257, 5.001, 17.367], [9.359, 0.531, 8.669], [7.016, 2.098, 5.82], [4.957, 0.007, 5.921], [5.346, 5.989, 5.371], [6.513, 0.741, 8.289], [1.21, 9.049, 7.953], [5.143, 7.518, 5.981], [9.977, 2.309, 6.288], [7.004, 8.006, 10.296], [10.303, 10.157, 12.387], [0.718, 4.976, 12.62], [9.336, 6.486, 6.004], [7.905, 10.429, 8.308], [3.914, 0.33, 10.33], [2.366, 6.455, 7.198], [0.948, 1.643, 5.954], [8.46, 8.325, 13.043], [6.249, 1.23, 9.802], [7.331, 5.355, 7.068], [0.554, 7.655, 12.608], [8.602, 1.874, 5.48], [3.953, 3.526, 9.822], [1.222, 7.476, 7.743], [6.362, 3.542, 5.419], [3.753, 7.246, 6.844], [2.174, 0.802, 6.634], [4.431, 6.446, 11.516], [5.979, 4.816, 6.349], [10.334, 9.829, 8.228], [5.356, 10.391, 7.518], [4.13, 4.898, 8.946], [1.809, 9.721, 6.605], [2.894, 6.443, 12.18], [4.042, 3.425, 11.446], [3.577, 0.885, 5.813], [9.404, 0.94, 10.246], [4.707, 4.742, 12.076], [9.75, 8.588, 12.199], [8.545, 7.534, 8.199], [7.684, 5.745, 22.808], [7.821, 6.414, 19.197], [2.432, 6.864, 23.105], [3.898, 7.206, 18.94], [4.279, 4.779, 19.88], [9.434, 1.613, 23.106], [8.606, 9.671, 19.794], [7.682, 8.271, 22.616], [5.834, 10.237, 16.362], [4.182, 4.281, 24.205], [4.174, 3.024, 22.622], [5.933, 8.237, 24.568], [2.432, 1.616, 23.106], [7.36, 2.433, 16.26], [5.934, 6.863, 23.1], [4.182, 9.53, 24.203], [2.435, 5.43, 24.635], [7.242, 1.621, 18.668], [0.95, 9.568, 18.878], [0.679, 8.271, 22.619], [7.637, 8.1, 20.46], [5.732, 1.573, 17.165], [4.271, 2.91, 20.516], [5.936, 5.429, 24.629], [0.68, 3.022, 22.624], [6.168, 9.751, 20.931], [7.554, 0.75, 20.458], [5.934, 1.613, 23.105], [9.433, 2.986, 24.577], [2.43, 8.238, 24.574], [5.932, 10.677, 24.632], [2.434, 10.679, 24.633], [4.182, 0.498, 22.813], [7.682, 3.021, 22.621], [6.27, 8.328, 18.904], [9.744, 5.663, 19.256], [7.989, 3.543, 17.879], [0.339, 2.802, 20.438], [4.47, 8.68, 20.441], [4.141, 9.847, 18.585], [2.595, 4.442, 17.576], [0.682, 9.526, 24.204], [7.683, 9.526, 24.202], [9.434, 10.676, 24.633], [9.102, 3.744, 19.639], [6.301, 4.427, 18.003], [5.818, 7.006, 20.93], [2.351, 0.429, 19.047], [9.592, 7.167, 20.872], [7.683, 0.496, 22.815], [2.513, 5.715, 19.192], [5.744, 6.21, 18.83], [9.432, 8.234, 24.571], [0.96, 8.301, 20.424], [2.352, 6.948, 20.966], [7.684, 4.279, 24.201], [5.895, 1.919, 20.995], [9.432, 5.428, 24.631], [4.223, 2.099, 18.64], [0.683, 4.278, 24.208], [2.483, 1.946, 20.833], [5.932, 2.989, 24.573], [2.646, 9.592, 20.712], [0.683, 0.495, 22.814], [0.685, 5.743, 22.815], [2.432, 2.988, 24.578], [9.435, 6.862, 23.102], [4.174, 8.273, 22.619], [0.818, 1.837, 18.874], [4.182, 5.747, 22.814], [9.362, 1.516, 21.038], [0.821, 6.9, 18.783], [3.012, 2.712, 17.21], [5.498, 7.081, 16.867], [7.613, 0.362, 14.156], [9.732, 10.737, 17.231], [5.243, 8.83, 17.466], [7.651, 4.24, 12.859], [2.328, 1.016, 16.998], [0.049, 2.276, 12.338], [3.163, 0.191, 14.548], [4.073, 5.374, 15.204], [4.43, 2.509, 15.966], [8.257, 7.272, 16.005], [0.98, 4.66, 20.058], [5.802, 7.002, 12.41]]}, "run_times": ["melt and quench of 2 cells with the learned potential PET-MAD, 64 runs (158 atoms): 3,193 to 6,081 s each on 4 vCPUs (AMD EPYC).", "r²SCAN relaxation, 125 runs (158 atoms): 126 to 1,366 s each on 16 vCPUs (AMD EPYC, Intel Xeon).", "HSE06 single point, 4 runs (158 atoms): 643 to 978 s each on 16 vCPUs (AMD EPYC, Intel Xeon)."]}